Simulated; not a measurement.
{"formula": "CaZnVF6", "space_group": "P-31c", "property": "relaxed structure and formation energy", "method": {"name": "r²SCAN+U (U = 1 eV on V)", "program": "dft", "known_error": "On oxides and halides with a U in our tests, it missed measured formation enthalpies by 0.03 eV per atom and volumes by 1% on average. Its competing phases and elements may have used any of our builds. Put on one zero, their energies agreed within 0.13 meV per atom in nine of ten, but about one magnetic run in fifty ended in another state."}, "notes": ["A learned potential took the relaxation's first steps, and DFT finished it. No distortion of lower symmetry was looked for, except any that an order of spins or orbitals brings, so the crystal may be unstable against one.", "The hull is built from a list of measured and predicted phases of these elements, in the same method. Most of those were relaxed by a learned potential and then loosely by DFT, which in a few left the potential's cell as it was.", "The energies of the metals with a U, and of O₂, F₂ and Cl₂, each have a shift that is fitted to measured formation enthalpies.", "In our tests on fluorides of Cr and Co, the method favoured the metal's higher valence by about 0.2 eV per metal atom, which bears on the energy above the hull.", "The formation energy is relative to fcc Ca, hcp Zn, V's fitted energy and F₂'s fitted energy.", "Our list of phases has no other structure of this formula, so none was compared.", "In our tests on five chlorides and bromides, the gap in r²SCAN with a U was up to 1.5 eV too narrow. We have tested no fluoride, whose gap may be several eV too narrow.", "r²SCAN+U can choose the wrong magnetic order, or give one to a crystal that really has none."], "caution": "Some of these results are doubtful; see the notes after them.", "values": {"formation_energy_eV_per_atom": -3.261, "energy_above_hull_meV_per_atom": 27, "band_gap_eV": 2.03, "gap_is_direct": false, "least_direct_gap_eV": 2.05, "density_g_per_cm3": 3.76, "volume_Å3_per_atom": 13.25, "magnetic_order": "ferromagnetic", "kind_of_order_is_decided_in_this_method": false, "net_moment_μB_per_formula_unit": 3.0, "dimensions_of_bonding": 3, "is_polar": false, "nearest_neighbours_Å": {"Zn–F": 2.03, "V–F": 2.08, "Ca–F": 2.28}, "neighbours": {"Ca": "6 F at 2.28 Å [CaF₆ octahedron]", "Zn": "6 F at 2.03 Å [ZnF₆ octahedron, angles 84 to 94°]", "V": "6 F at 2.08 Å [VF₆ octahedron, angles 82 to 95°]", "F": "1 Zn at 2.03 Å, 1 V at 2.08 Å and 1 Ca at 2.28 Å"}, "shortest_distances_of_other_pairs_Å": {"Zn–V": 3.08, "Ca–Zn": 3.92, "Ca–V": 3.92}, "lowest_mixture_of_other_formulas": [{"formula": "CaF2", "space_group": "Fm-3m", "share_of_atoms": 0.333, "formation_energy_eV_per_atom": -4.259, "structure_is_from": "the Materials Project"}, {"formula": "VF2", "space_group": "P4_2/mnm", "share_of_atoms": 0.333, "formation_energy_eV_per_atom": -2.998, "structure_is_from": "the Materials Project"}, {"formula": "ZnF2", "space_group": "P4_2/mnm", "share_of_atoms": 0.333, "formation_energy_eV_per_atom": -2.605, "structure_is_from": "the Materials Project"}], "energy_above_that_mixture_meV_per_atom": 27}, "structure": {"cell": {"a": 5.331, "c": 9.693}, "sites": [["Ca", "2b", 0, 0, 0], ["Zn", "2c", "1/3", "2/3", 0.25], ["V", "2d", "2/3", "1/3", 0.25], ["F", "12i", 0.0074, 0.3512, 0.1367]], "relaxed_in": "r²SCAN+U (U = 1 eV on V)", "before_relaxation": {"source": "a calculated one from the Alexandria database", "space_group": "P-31c", "cell": {"a": 5.429, "c": 9.808}, "sites": [["Ca", "2b", 0, 0, 0], ["Zn", "2c", "1/3", "2/3", 0.25], ["V", "2d", "2/3", "1/3", 0.25], ["F", "12i", 0.0072, 0.3498, 0.1363]]}}, "notes_on_the_results": {"notes": ["The lowest orders that were compared lie within 1 meV per magnetic atom of each other, so in this method the crystal would order only below about 10 K, if at all, unless other pairs of spins couple more strongly.", "Through its 6 F, Ca shares corners with 6 Zn and 6 V. Through its 6 F, Zn shares edges with 3 V, and corners with 6 Ca. Through its 6 F, V shares edges with 3 Zn, and corners with 6 Ca.", "The magnetic order is undecided, since the lowest states are too close to rank with confidence.", "The gap depends on the order: in r²SCAN+U and on the same k-points, another state, with opposed spins and no net moment, has a gap that is 0.09 eV wider.", "Occupations of the d shells' natural orbitals, out of 1 for each spin, with U = 1 eV on V: V, majority 1.00 × 2, 0.99, 0.11 × 2 and minority 0.10 × 2, 0.03 × 3.", "The band gap is indirect, from M to Γ. Both edges of the gap belong to the majority spin. The least direct gap within one spin lies at Γ."]}, "run_times": {"relaxation_and_ground_state": ["The learned potential PET-OMat, first guess at the structure, which DFT may not use (18 atoms): 8 s on 4 vCPUs (AMD EPYC).", "r²SCAN+U single point, 6 runs (18 atoms): from 8 s (48 k-points, light settings) to 15 s (96 k-points, spin-polarised, light settings) on 4 vCPUs (AMD EPYC), summing to 73 s.", "r²SCAN+U single point, 6 runs (spin-polarised): from 10 s (36 atoms, 24 k-points, light settings) to 21 s (36 atoms, 48 k-points, light settings) on 16 vCPUs (AMD EPYC), summing to 79 s.", "r²SCAN+U relaxation (18 atoms, 48 k-points, spin-polarised, 6 steps): 10 s on 16 vCPUs (AMD EPYC).", "r²SCAN+U single point with band energies, 2 runs (18 atoms, 196 k-points, spin-polarised): 11 s (bands at 9 k-points) and 20 s (bands at 53 k-points) on 16 vCPUs (AMD EPYC).", "Together these used 37 vCPU-minutes."]}}